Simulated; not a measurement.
{"formula": "Bi2O3", "space_group": "P-42_1c", "property": "dielectric response", "method": {"name": "r²SCAN perturbation theory, at 0 K", "program": "dft", "known_error": "In our tests of r²SCAN on salts of Pb or Bi, without spin–orbit coupling, the static permittivity was typically 17% from the measured one and up to 68% (12 crystals), and no electronic permittivity under 10 was compared with a measurement."}, "notes": ["The indices and the reflectance, at normal incidence, hold well below the gap and above the vibrations, and the polarisability is by Clausius and Mossotti's relation. A single permittivity is a mean over directions, and the single index and the reflectance follow from the mean electronic permittivity. The principal indices are listed lowest first, and the birefringence is their spread.", "Tensors have x along a and y in the plane of a and b, and a Born tensor is that of the atom at its site's listed position, with a row for each direction of the field. An element's sites are numbered in the structure's order.", "The listed frequencies are harmonic, at Γ and transverse, with each degenerate set given once. Stability away from Γ wasn't calculated.", "The static permittivity is for a cell that keeps its shape, so it leaves out any part from a piezoelectric strain.", "The remaining notes are on the crystal's structure and ground state.", "A real form can lie above another if it is made at high pressure or temperature. DFT can also misrank two forms, as r²SCAN puts rutile above anatase, and hcp Co above bcc.", "With spin–orbit coupling a gap in r²SCAN is usually too narrow, so it needn't be nearer the real one than the gap without."], "caution": "Some of these results are doubtful; see the notes after them.", "values": {"static_permittivity": 34.1, "electronic_permittivity": 5.71, "ionic_permittivity": 28.4, "refractive_index": 2.39, "principal_refractive_indices": [2.381, 2.381, 2.408], "birefringence": 0.027, "reflectance_below_the_gap": 0.168, "electronic_polarisability_Å3_per_formula_unit": 12.7, "static_permittivity_tensor": [[41.7, 0, 0], [0, 41.7, 0], [0, 0, 18.9]], "electronic_permittivity_tensor": [[5.67, 0, 0], [0, 5.67, 0], [0, 0, 5.8]], "born_charges_e": [{"site": "Bi", "mean": 4.15, "tensor": [[4.9, 0.25, -0.55], [0.47, 3.32, -0.41], [-0.63, -0.64, 4.22]]}, {"site": "O1", "mean": -2.56, "tensor": [[-1.62, 0.51, 0], [0.41, -3.71, 0], [0, 0, -2.34]]}, {"site": "O2", "mean": -2.87, "tensor": [[-2.19, 0.27, -1.19], [0.4, -3.37, 0.75], [-0.95, 0.04, -3.05]]}], "infrared_active_frequencies_cm-1": [48, 60, 71, 87, 101, 120, 145, 161, 179, 187, 224, 237, 270, 311, 332, 361, 467, 506, 553, 612, 634], "permittivity_that_each_adds": [0.68, 12.5, 1.05, 0.0, 1.12, 1.03, 0.44, 0.85, 2.08, 0.72, 2.49, 0.05, 1.88, 1.25, 0.62, 0.46, 0.44, 0.26, 0.33, 0.13, 0.01], "other_optical_frequencies_cm-1": [30, 51, 71, 80, 86, 120, 123, 126, 162, 166, 175, 181, 264, 280, 316, 392, 459, 477, 487, 495, 558], "highest_polar_longitudinal_frequency_cm-1": 646}, "measured": ["Measured on Bi2O3 (monoclinic, P21/c): refractive index 2.45 (at 589 nm, only one index listed).", "Measured on Bi2O3 (α (bismite), P21/c): refractive index 2.42 (at 589 nm).", "Measured on Bi2O3 (P21/c): static permittivity 18.2 (298 K, at 2 MHz)."], "structure": {"cell": {"a": 7.851, "c": 5.637}, "sites": [["Bi", "8e", 0.0271, 0.2586, 0.243], ["O", "4d", 0, 0.5, 0.4018], ["O", "8e", 0.1794, 0.2111, 0.5467]], "relaxed_in": "r²SCAN", "starting_structure": "a measured one from the Crystallography Open Database"}, "ground_state": {"method": "r²SCAN", "program": "dft", "energy_above_hull_meV_per_atom": 8, "magnetic_order": "none"}, "notes_on_the_results": {"notes": ["The k-mesh may be coarse for the vibrations. It wasn't refined further, since a small error in their forces would change the static permittivity by under 4%.", "Of the 28.4 that the ions add to the mean permittivity, 12.5 comes from the vibration at 60 cm⁻¹ (kinetic energy 83% Bi and 17% O) and 2.49 from that at 224 cm⁻¹ (96% O). The lowest vibration that adds 0.1 or more is at 48 cm⁻¹ (95% Bi), and adds 0.68. The polar vibrations' mean frequency, weighted by what each adds and taken over inverse squares, is 81 cm⁻¹.", "The lowest optical vibration's kinetic energy is 88% Bi and 12% O, and the highest one's 97% O.", "The remaining notes are on the crystal's structure and ground state.", "The crystal lies 8 meV per atom above another structure of this formula, a measured one (COD 1526458) in space group P2_1/c.", "Without spin–orbit coupling, a wide gap in r²SCAN of an oxide of Bi is typically within about 10% of the measured edge of absorption."]}, "run_times": {"this_property": ["r²SCAN DFPT Γ-point phonons, permittivity and Born charges with their ground state (20 atoms, 48 k-points, further k-points of its own for the field's response): 80 s on 16 vCPUs (AMD EPYC)."]}}